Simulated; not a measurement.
{"material": "amorphous SiO₂/largely crystalline HfO₂ with an oxide layer of 75% La and 25% Dy", "family": "dipole layers between amorphous silica and largely crystalline hafnia", "design": {"dopant": "La", "codopant": "Dy", "share": 25}, "added_cations_1e14_per_cm2": {"Dy": 1.81, "La": 5.44}, "method": "Learned potentials made this structure. NEP89 quenched the two films, and PET-MAD relaxed them, and then, with every mass set to 25 u, melted the middle of the stack at 5000 K, held it at 3200 K for 4.5 ps, cooled it to 1400 K in 9 ps and then to 100 K, and relaxed it. r²SCAN in our DFT code at 500 eV (PAW, Γ point, dipole correction) then relaxed it for up to 12 steps, towards 0.12 eV/Å. Atoms tagged 0 stayed where the potentials put them, and those tagged 2 moved as one body. The undoped stacks' and crystalline oxides' values were calculated beforehand in our DFT code, with the same PAW files. A threshold shift is the vacuum step of a blank, which is the same stack with a layer of HfO₂, less this stack's. The learned potential is poor for open 4f shells, so it melted Y in place of Dy, and only the DFT relaxation tells the two apart. There Dy is trivalent, with its 4f electrons held in the core, so their levels are left out of the gap.", "check_against_measurements": "This method missed its check: for six elements, differences between mean shifts were 0.32 V off, where 0.25 was allowed and predicting no change gives 0.44. That supports a large change's direction, and not its size. The other quantities are unchecked. Measured with Dy alone, in other stacks: about −0.25 V from a 1 nm cap, of which an unknown share reached the interface (Van Elshocht et al., Journal of Vacuum Science and Technology B 27, 209, 2009).", "limits": "There is no silicon channel, gate metal or fixed charge, and the layer was put at the interface by hand. The potentials have no explicit long-range electrostatics. PET-MAD's energies favour large dipoles more than r²SCAN's do, so it probably exaggerates differences between layers. The slab's free faces can set its gap. The melt's height is fixed by an assumed volume for each oxide, which the added thickness mostly repeats.", "note": "This is one small glass. Its step scatters from glass to glass by 0.6 to 1.2 V, depending on the layer, so only the mean of many is a prediction. A state's shares are as our DFT code divides it among the atoms, and another division would give other shares.", "caution": "Some of these results are doubtful; see the notes after them.", "zero_of_the_shifts": "The blank only adds HfO₂ to HfO₂, which should shift nothing, yet its vacuum step lies 0.26 ± 0.05 V from that of the stack with no layer, for an unknown cause. So the zero of these shifts is unsure by about that much, and those from the blank were mostly more negative than the measured ones.", "threshold_shift_of_all_cells_V": {"mean": -0.62, "standard_error": 0.06, "cells": 127, "mean_from_the_stack_with_no_layer": -0.359}, "r2SCAN": {"vacuum_step_hafnia_less_silica_eV": -1.109, "slab_gap_eV": 4.302, "highest_filled_state_shares": {"O": 0.95, "Si": 0.01, "Hf": 0.02, "La": 0.01, "Dy": 0.0}, "lowest_empty_state_shares": {"O": 0.36, "Si": 0.0, "Hf": 0.38, "La": 0.25, "Dy": 0.0}, "threshold_shift_V": -0.531, "largest_force_left_eV_per_angstrom": 0.101, "dopants": {"Dy": {"effective_coordination_number": 4.91, "oxygen_bond_angstrom": 2.235, "share_of_its_oxygens_on_Si": 0.5, "share_of_its_oxygens_on_Hf": 0.5}, "La": {"effective_coordination_number": 5.6, "oxygen_bond_angstrom": 2.474, "share_of_its_oxygens_on_Si": 0.27, "share_of_its_oxygens_on_Hf": 0.85}}, "Si_O_Si_bridges": 42, "oxygens_on_one_Si": 12, "O_O_bonds": 0}, "HSE06_on_that_structure": {"vacuum_step_hafnia_less_silica_eV": -1.236, "slab_gap_eV": 5.393}, "structure_from_the_learned_potentials": {"cell_angstrom": [10.5, 10.5, 29.0], "elements": "O O Si O Si O Si O O O O Si O Si O O Si O O O O O O Si O O O O Si O O O Si Si Si O O Si O O Si O Si O O Si Si O O Si O Si Si O Si Si O O O O O O O O O O O Si O O Si Si O O Hf Hf O O O Hf Hf O O O O Hf Hf O Hf O Hf Hf O O O O O O O Hf Hf O O O O O O O O O Hf Hf O O O Hf Hf O O Hf O Hf O O O O Hf O Hf Hf O Hf Hf O O O O O Hf O Hf O O O La O O La Dy O La La O O La O La O Dy O O O O O", "tags": "00001100111011010101000000110000100001011011001110101111010001100100101011122122111212212221211121221111211112211212122221222111222112221212122111111111111111111111", "positions_angstrom": [[2.664, 7.051, 7.402], [5.564, 3.476, 7.874], [6.219, 0.589, 6.904], [2.446, 10.055, 8.814], [3.925, 3.288, 11.93], [6.06, 0.901, 10.533], [6.163, 3.412, 6.373], [1.375, 8.033, 5.37], [5.585, 10.159, 13.01], [6.708, 6.536, 9.923], [10.394, 7.568, 12.101], [8.824, 4.387, 7.191], [5.77, 8.89, 10.56], [5.6, 6.312, 16.321], [7.292, 1.156, 8.016], [0.67, 5.481, 10.695], [5.41, 6.345, 5.88], [4.098, 7.011, 9.79], [6.736, 7.254, 5.57], [0.258, 10.289, 10.062], [0.376, 8.959, 7.621], [8.032, 5.595, 7.871], [9.531, 3.603, 8.432], [0.558, 3.048, 8.454], [3.46, 4.846, 8.452], [6.916, 9.828, 6.169], [3.685, 10.321, 11.401], [7.417, 3.529, 13.734], [0.179, 8.973, 6.023], [4.008, 6.889, 5.186], [3.392, 2.081, 8.474], [5.607, 4.732, 5.556], [1.133, 4.065, 11.251], [7.649, 8.38, 6.361], [3.836, 6.4, 8.329], [9.908, 4.815, 6.051], [5.872, 1.86, 5.907], [9.393, 0.14, 10.812], [5.21, 6.528, 7.478], [1.228, 7.894, 9.844], [5.959, 3.876, 14.289], [7.77, 8.082, 7.972], [5.483, 7.311, 10.641], [9.279, 6.961, 9.768], [9.162, 8.438, 5.724], [3.307, 0.58, 7.852], [7.937, 6.807, 8.926], [9.517, 0.161, 12.413], [0.321, 3.438, 12.482], [0.934, 4.253, 5.945], [3.344, 2.06, 12.816], [4.21, 3.451, 8.738], [7.411, 0.82, 9.633], [7.616, 10.215, 19.544], [1.064, 9.288, 9.051], [5.285, 10.188, 11.384], [0.987, 2.714, 5.324], [4.476, 3.318, 10.396], [1.383, 4.032, 7.475], [1.86, 5.415, 5.312], [4.829, 0.07, 7.6], [1.131, 3.044, 9.97], [8.64, 1.66, 10.478], [2.594, 0.757, 6.396], [7.766, 3.491, 6.392], [5.703, 5.362, 14.981], [0.278, 0.039, 5.516], [2.464, 6.873, 5.782], [8.186, 9.903, 9.985], [0.528, 1.597, 7.705], [0.124, 6.998, 10.643], [1.073, 1.298, 6.175], [1.386, 0.395, 14.084], [4.083, 0.011, 15.277], [8.803, 1.494, 19.707], [2.426, 8.822, 23.394], [0.955, 8.826, 22.0], [0.717, 3.868, 16.98], [8.926, 8.834, 21.793], [2.427, 1.821, 23.393], [9.113, 8.704, 19.586], [4.908, 0.057, 20.206], [7.507, 0.764, 16.247], [1.28, 0.074, 23.814], [9.907, 2.539, 14.971], [2.426, 5.319, 23.391], [10.343, 3.572, 22.278], [9.302, 5.843, 17.622], [7.68, 5.324, 23.378], [3.724, 7.071, 23.763], [5.089, 7.073, 22.288], [1.109, 2.618, 18.46], [3.723, 0.072, 23.768], [5.08, 3.718, 20.167], [0.657, 7.754, 15.686], [6.937, 7.26, 16.322], [8.926, 1.823, 21.796], [2.431, 0.906, 19.095], [0.958, 5.321, 21.995], [5.087, 0.073, 22.29], [4.016, 5.355, 19.395], [7.466, 7.511, 19.473], [2.764, 3.602, 19.192], [5.238, 9.448, 17.655], [3.672, 8.827, 21.808], [5.454, 2.816, 15.397], [9.872, 1.529, 18.016], [7.308, 2.566, 19.006], [2.4, 5.395, 15.242], [6.202, 8.824, 21.994], [5.09, 3.572, 22.287], [9.415, 4.259, 16.121], [9.518, 8.849, 17.65], [6.204, 1.821, 22.001], [10.167, 3.209, 19.957], [10.345, 7.073, 22.276], [5.963, 8.976, 19.396], [8.977, 7.076, 23.746], [6.534, 0.071, 23.812], [7.679, 8.824, 23.379], [8.93, 5.325, 21.793], [4.049, 1.942, 19.71], [1.279, 3.573, 23.814], [8.975, 0.076, 23.756], [3.676, 1.82, 21.807], [10.22, 10.417, 20.189], [3.413, 0.16, 17.139], [0.05, 7.395, 20.154], [7.681, 1.822, 23.383], [10.341, 0.076, 22.28], [3.724, 3.568, 23.763], [2.326, 6.97, 16.511], [6.544, 2.265, 17.049], [6.204, 5.324, 21.993], [6.535, 3.576, 23.809], [1.282, 7.07, 23.809], [2.534, 6.399, 18.444], [8.974, 3.574, 23.749], [9.137, 7.364, 16.189], [3.676, 5.319, 21.807], [3.253, 10.443, 13.376], [0.958, 1.824, 21.998], [6.536, 7.075, 23.807], [8.838, 9.003, 14.938], [7.99, 5.088, 19.245], [4.741, 7.208, 20.082], [2.592, 8.521, 13.477], [3.562, 6.398, 13.394], [9.016, 2.378, 12.937], [5.295, 6.866, 12.152], [6.328, 9.495, 15.259], [1.814, 2.938, 14.788], [2.645, 4.365, 11.885], [2.406, 8.963, 17.488], [2.132, 8.552, 19.763], [1.875, 1.486, 16.663], [10.0, 0.271, 16.181], [4.74, 1.672, 17.839], [0.329, 8.892, 13.625], [9.33, 5.779, 14.964], [5.285, 5.543, 17.76], [4.305, 7.268, 15.897], [4.937, 4.04, 12.979], [7.634, 3.93, 16.883]]}, "structure_after_r2SCAN": {"cell_angstrom": [10.5, 10.5, 29.0], "elements": "O O Si O Si O Si O O O O Si O Si O O Si O O O O O O Si O O O O Si O O O Si Si Si O O Si O O Si O Si O O Si Si O O Si O Si Si O Si Si O O O O O O O O O O O Si O O Si Si O O Hf Hf O O O Hf Hf O O O O Hf Hf O Hf O Hf Hf O O O O O O O Hf Hf O O O O O O O O O Hf Hf O O O Hf Hf O O Hf O Hf O O O O Hf O Hf Hf O Hf Hf O O O O O Hf O Hf O O O La O O La Dy O La La O O La O La O Dy O O O O O", "tags": "00001100111011010101000000110000100001011011001110101111010001100100101011122122111212212221211121221111211112211212122221222111222112221212122111111111111111111111", "positions_angstrom": [[2.664, 7.051, 7.402], [5.564, 3.476, 7.874], [6.219, 0.589, 6.904], [2.446, 10.055, 8.814], [3.867, 3.456, 11.822], [6.043, 1.051, 10.433], [6.163, 3.412, 6.373], [1.375, 8.033, 5.37], [5.537, 10.273, 12.772], [6.697, 6.626, 9.924], [10.737, 7.294, 12.076], [8.824, 4.387, 7.191], [5.621, 9.055, 10.276], [5.555, 6.589, 16.024], [7.292, 1.156, 8.016], [0.614, 5.404, 10.271], [5.41, 6.345, 5.88], [4.088, 6.989, 9.81], [6.736, 7.254, 5.57], [0.238, 10.235, 10.075], [0.376, 8.959, 7.621], [8.032, 5.595, 7.871], [9.531, 3.603, 8.432], [0.558, 3.048, 8.454], [3.46, 4.846, 8.452], [6.916, 9.828, 6.169], [3.61, 10.564, 11.202], [7.316, 3.757, 13.416], [0.179, 8.973, 6.023], [4.008, 6.889, 5.186], [3.392, 2.081, 8.474], [5.607, 4.732, 5.556], [1.076, 4.114, 11.075], [7.649, 8.38, 6.361], [3.836, 6.4, 8.329], [9.908, 4.815, 6.051], [5.872, 1.86, 5.907], [9.373, 0.205, 10.758], [5.21, 6.528, 7.478], [1.269, 7.875, 9.776], [5.895, 4.157, 14.036], [7.77, 8.082, 7.972], [5.484, 7.477, 10.575], [9.246, 7.058, 9.829], [9.162, 8.438, 5.724], [3.307, 0.58, 7.852], [7.942, 6.82, 8.933], [9.456, 0.267, 12.349], [0.22, 3.643, 12.328], [0.934, 4.253, 5.945], [3.265, 2.271, 12.718], [4.21, 3.451, 8.738], [7.408, 0.876, 9.607], [7.536, 10.525, 19.156], [1.072, 9.286, 9.036], [5.195, 10.333, 11.185], [0.987, 2.714, 5.324], [4.508, 3.368, 10.352], [1.383, 4.032, 7.475], [1.86, 5.415, 5.312], [4.829, 0.07, 7.6], [1.146, 2.943, 9.949], [8.673, 1.721, 10.364], [2.594, 0.757, 6.396], [7.766, 3.491, 6.392], [5.718, 5.62, 14.734], [0.278, 0.039, 5.516], [2.464, 6.873, 5.782], [8.142, 9.951, 9.995], [0.528, 1.597, 7.705], [0.181, 6.934, 10.536], [1.073, 1.298, 6.175], [1.268, 0.523, 13.868], [4.049, 0.298, 14.972], [8.729, 1.808, 19.316], [2.324, 9.164, 23.002], [0.853, 9.167, 21.608], [0.68, 4.202, 16.662], [8.824, 9.175, 21.401], [2.326, 2.162, 23.001], [8.998, 9.007, 19.215], [4.832, 0.403, 19.83], [7.445, 1.004, 15.847], [1.178, 0.415, 23.422], [9.818, 2.795, 14.733], [2.325, 5.66, 22.999], [10.242, 3.913, 21.886], [9.154, 6.062, 17.352], [7.578, 5.665, 22.986], [3.623, 7.412, 23.372], [4.988, 7.414, 21.896], [1.031, 2.917, 18.124], [3.622, 0.413, 23.377], [5.014, 4.071, 19.779], [0.58, 7.979, 15.378], [6.902, 7.518, 16.07], [8.825, 2.164, 21.404], [2.36, 1.205, 18.763], [0.856, 5.662, 21.603], [4.986, 0.414, 21.898], [3.877, 5.693, 19.057], [7.36, 7.829, 19.114], [2.675, 3.916, 18.852], [5.135, 9.745, 17.327], [3.57, 9.168, 21.416], [5.357, 3.068, 15.092], [9.779, 1.876, 17.615], [7.191, 2.822, 18.654], [2.394, 5.708, 14.883], [6.1, 9.165, 21.602], [4.989, 3.913, 21.896], [9.318, 4.513, 15.882], [9.487, 9.116, 17.308], [6.102, 2.162, 21.609], [10.099, 3.488, 19.595], [10.243, 7.414, 21.884], [5.864, 9.294, 19.06], [8.875, 7.417, 23.354], [6.432, 0.412, 23.42], [7.577, 9.165, 22.988], [8.828, 5.666, 21.401], [3.98, 2.285, 19.334], [1.178, 3.914, 23.422], [8.873, 0.417, 23.364], [3.574, 2.161, 21.415], [10.152, 10.73, 19.791], [3.352, 0.475, 16.789], [-0.025, 7.746, 19.78], [7.58, 2.163, 22.992], [10.24, 0.417, 21.889], [3.622, 3.91, 23.372], [2.318, 7.317, 16.141], [6.475, 2.479, 16.688], [6.102, 5.665, 21.602], [6.433, 3.918, 23.417], [1.18, 7.411, 23.417], [2.461, 6.735, 18.05], [8.873, 3.916, 23.357], [9.072, 7.59, 15.911], [3.574, 5.66, 21.415], [3.128, 10.667, 13.178], [0.856, 2.165, 21.607], [6.434, 7.416, 23.415], [8.764, 9.158, 14.622], [7.662, 5.379, 18.868], [4.664, 7.525, 19.724], [2.524, 8.732, 13.307], [3.344, 6.647, 12.933], [8.92, 2.558, 12.766], [5.324, 7.235, 12.133], [6.277, 9.659, 14.936], [1.732, 3.329, 14.561], [2.566, 4.494, 11.67], [2.3, 9.298, 17.072], [1.961, 8.988, 19.361], [1.828, 1.819, 16.343], [9.964, 0.512, 15.818], [4.662, 1.971, 17.482], [0.255, 8.985, 13.371], [9.279, 5.997, 14.696], [5.239, 5.844, 17.473], [4.302, 7.571, 15.579], [4.82, 4.34, 12.784], [7.492, 4.176, 16.53]]}, "notes_on_the_results": {"known_limit": "Where our DFT code holds a lanthanide's 4f shell in the core, it uses pslibrary's PAW files with an added f projector. That projector was set by agreement with VASP, so a repeat in VASP isn't wholly independent. "}, "run_times": ["melt and quench of 2 cells with the learned potential PET-MAD, 64 runs (164 atoms): 2,838 to 6,521 s each on 4 vCPUs (AMD EPYC, Intel Xeon).", "r²SCAN relaxation in our DFT code, 127 runs (164 atoms): 148 to 838 s each on 16 vCPUs (AMD EPYC, Intel Xeon).", "HSE06 single point in our DFT code, 4 runs (164 atoms): 502 to 893 s each on 16 vCPUs (AMD EPYC, Intel Xeon)."]}